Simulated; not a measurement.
{"formula": "C12H25NO5", "space_group": "P1", "property": "Bader charges", "method": {"name": "r²SCAN+rVV10, with Bader's analysis of the density", "program": "our DFT code", "known_error": "In our tests on over 100 crystals, our DFT code's and VASP's mean charges of an element differed by 0.01 e in the median, and by about 0.3 e at most, in perchlorates, where our DFT code's match a calculation with all the electrons."}, "notes": ["Sites are numbered by element in the order of the structure's list, and are given only where an element's atoms differ by 0.05 e or more.", "A Bader charge is not an oxidation state: in a salt it's usually smaller, and in an alloy it also counts how the atoms share the space.", "Our own script averages the atoms' charges, and gives any maximum of the density on a bond between two like atoms of a non-metal or metalloid to those atoms.", "The remaining notes are on the crystal's structure and ground state.", "In a crystal of molecules, the gap in r²SCAN+rVV10 was typically 35 to 45% narrower than by G₀W₀ in our tests."], "structure": {"cell": {"a": 6.086, "b": 7.546, "c": 7.886, "alpha": 102.24, "beta": 90.25, "gamma": 106.8}, "sites": [["C", "1a", 0, 0, 0], ["C", "1a", -0.0004, 0.9337, 0.6673], ["C", "1a", 0.03, 0.8647, 0.8338], ["C", "1a", 0.0477, 0.2894, 0.7311], ["C", "1a", 0.1394, 0.1294, 0.6395], ["C", "1a", 0.2611, 0.8233, 0.8484], ["C", "1a", 0.3986, 0.183, 0.6773], ["C", "1a", 0.4515, 0.7963, 0.3253], ["C", "1a", 0.501, 0.6226, 0.3685], ["C", "1a", 0.6236, 0.5296, 0.2218], ["C", "1a", 0.6758, 0.3639, 0.2727], ["C", "1a", 0.8376, 0.6762, 0.8143], ["H", "1a", 0.0268, 0.8263, 0.5588], ["H", "1a", 0.0737, 0.3115, 0.8716], ["H", "1a", 0.1371, 0.421, 0.6931], ["H", "1a", 0.1438, 0.1302, 0.0323], ["H", "1a", 0.1709, 0.0099, 0.3777], ["H", "1a", 0.175, 0.2411, 0.413], ["H", "1a", 0.1665, 0.5345, 0.3752], ["H", "1a", 0.2594, 0.7456, 0.9509], ["H", "1a", 0.2914, 0.7363, 0.7261], ["H", "1a", 0.4059, 0.9522, 0.8825], ["H", "1a", 0.4411, 0.2144, 0.817], ["H", "1a", 0.4688, 0.0698, 0.6145], ["H", "1a", 0.483, 0.3105, 0.6301], ["H", "1a", 0.5149, 0.4841, 0.1006], ["H", "1a", 0.5728, 0.091, 0.2434], ["H", "1a", 0.617, 0.6711, 0.4865], ["H", "1a", 0.6684, 0.6999, 0.8205], ["H", "1a", 0.7857, 0.6335, 0.2079], ["H", "1a", 0.8184, 0.9289, 0.6524], ["H", "1a", 0.8413, 0.5796, 0.6904], ["H", "1a", 0.8586, 0.6065, 0.9187], ["H", "1a", 0.8398, 0.0365, 0.9901], ["H", "1a", 0.8644, 0.2572, 0.697], ["H", "1a", 0.9276, 0.0676, 0.4079], ["H", "1a", 0.991, 0.9293, 0.1081], ["O", "1a", 0.2456, 0.7907, 0.3068], ["O", "1a", 0.2967, 0.4906, 0.4], ["O", "1a", 0.5356, 0.1971, 0.1954], ["O", "1a", 0.6249, 0.9335, 0.3133], ["O", "1a", 0.8307, 0.3849, 0.3815], ["N", "1a", 0.1011, 0.1123, 0.4456]], "relaxed_in": "r²SCAN+rVV10", "starting_structure": "a measured one from the Crystallography Open Database"}, "values": {"mean_charges_e": {"C": 0.35, "H": 0.13, "O": -1.25, "N": -1.14}, "charges_of_unlike_sites_e": {"C1": -0.02, "C2": -0.01, "C3": 0.1, "C4": -0.02, "C5": 0.32, "C6": -0.03, "C7": -0.03, "C8": 1.74, "C9": 0.54, "C10": 0.0, "C11": 1.67, "C12": -0.03, "H1": 0.03, "H2": 0.02, "H3": 0.04, "H4": 0.01, "H5": 0.5, "H6": 0.51, "H7": 0.63, "H8": 0.01, "H9": -0.01, "H10": 0.01, "H11": 0.03, "H12": 0.02, "H13": 0.03, "H14": 0.03, "H15": 0.65, "H16": 0.05, "H17": 0.0, "H18": 0.07, "H19": -0.01, "H20": 0.02, "H21": 0.0, "H22": 0.0, "H23": 0.02, "H24": 0.5, "H25": 0.01, "O1": -1.28, "O2": -1.2, "O3": -1.24, "O4": -1.29, "O5": -1.26}, "mean_basin_volumes_Å3": {"C": 7.6, "H": 5.7, "O": 16.7, "N": 11.9}}, "ground_state": {"method": "r²SCAN+rVV10", "program": "our DFT code", "energy_above_hull_meV_per_atom": 81, "magnetic_order": "none"}, "notes_on_the_results": {"notes": ["The basins leave out 2% of the cell, where the density is under 0.001 electrons per bohr³."]}, "run_times": {"this_property": ["Our DFT code, r²SCAN+rVV10 single point with Bader charges (43 atoms, 112 k-points): 29 s on 16 vCPUs (AMD EPYC)."]}}